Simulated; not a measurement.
{"formula": "C21H14BrFO2S", "space_group": "P-1", "property": "orbital make-up of the electronic states", "method": {"name": "r²SCAN+rVV10, with Löwdin's projections of the states", "program": "our DFT code", "known_error": "In our tests on 61 crystals, our DFT code and VASP agreed within 0.05 eV on a centre and 1 point on a share nine times in ten, but another choice of orbitals often changes a share by 10 to 60% of itself, and typically moves a centre by 0.1 eV, or by 0.3 for an early metal's d and 0.7 for a metal's p."}, "notes": ["Our DFT code projects the states on free atoms' orbitals, made orthogonal by Löwdin's method, and our own script averages over energy, so counts and shares are approximate.", "A shell's centre is the mean energy of the middle 80% of its filled states, over all its element's atoms, and its marks are the means around their 10% and 90% points. Its count includes its share of the bonds, so a formally empty shell has one too.", "What a shell has below the lowest energy that is counted, as in the 2s bands of N, O and F, is left out, so its count can be short.", "Energies are from the valence-band top, and states are counted down to −12 eV. A shell may have gaps between its marks, so its centre is a mean and needn't be a level. Weight in a distant band can pull a mark far out, and the centre too.", "The shares of the highest filled and the lowest empty state are means over any states that are degenerate with them. Those within 0.3 eV can differ, since a flatter band nearby can outweigh that state.", "The rest of the states lies in shells that aren't named, such as most elements' outer s, or in no orbital, as between the atoms.", "These states are calculated without spin–orbit coupling, which would split Br 4p.", "The remaining notes are on the crystal's structure and ground state.", "In a crystal of molecules, the gap in r²SCAN+rVV10 was typically 35 to 45% narrower than by G₀W₀ in our tests."], "structure": {"cell": {"a": 7.803, "b": 10.533, "c": 11.032, "alpha": 73, "beta": 73.41, "gamma": 80.63}, "sites": [["C", "2i", 0.0354, 0.0802, 0.1097], ["C", "2i", 0.067, 0.943, 0.3611], ["C", "2i", 0.0883, 0.6542, 0.7261], ["C", "2i", 0.086, 0.5674, 0.6538], ["C", "2i", 0.0957, 0.0459, 0.6711], ["C", "2i", 0.1114, 0.9786, 0.797], ["C", "2i", 0.1508, 0.6045, 0.8377], ["C", "2i", 0.142, 0.4331, 0.6897], ["C", "2i", 0.1959, 0.0709, 0.1442], ["C", "2i", 0.2141, 0.001, 0.2683], ["C", "2i", 0.2018, 0.3841, 0.803], ["C", "2i", 0.2084, 0.469, 0.8783], ["C", "2i", 0.2728, 0.4235, 0.996], ["C", "2i", 0.2871, 0.6789, 0.2333], ["C", "2i", 0.3255, 0.4642, 0.1667], ["C", "2i", 0.3396, 0.3039, 0.0658], ["C", "2i", 0.3364, 0.5325, 0.2536], ["C", "2i", 0.3745, 0.3282, 0.1781], ["C", "2i", 0.3982, 0.4545, 0.3612], ["C", "2i", 0.4399, 0.252, 0.2852], ["C", "2i", 0.4473, 0.3188, 0.3745], ["H", "2i", 0.0244, 0.132, 0.0111], ["H", "2i", 0.0427, 0.7585, 0.6951], ["H", "2i", 0.08, 0.8883, 0.4583], ["H", "2i", 0.1561, 0.6717, 0.8939], ["H", "2i", 0.1377, 0.3687, 0.6302], ["H", "2i", 0.1782, 0.6993, 0.3145], ["H", "2i", 0.2102, 0.0911, 0.5982], ["H", "2i", 0.2367, 0.9713, 0.8239], ["H", "2i", 0.2454, 0.2791, 0.8313], ["H", "2i", 0.2463, 0.7235, 0.1424], ["H", "2i", 0.3431, 0.9914, 0.29], ["H", "2i", 0.4009, 0.7291, 0.2302], ["H", "2i", 0.4091, 0.501, 0.4339], ["H", "2i", 0.4858, 0.1478, 0.2968], ["O", "2i", 0.2645, 0.5211, 0.0572], ["O", "2i", 0.4513, 0.9146, 0.9293], ["S", "2i", 0.3848, 0.1495, 0.0248], ["Br", "2i", 0.4651, 0.7795, 0.477], ["F", "2i", 0.0265, 0.6158, 0.5444]], "relaxed_in": "r²SCAN+rVV10", "starting_structure": "a measured one from the Crystallography Open Database"}, "values": {"filled_shells": {"C 2p": {"electrons_per_atom": 2.8, "centre_eV": -5.16, "lower_mark_eV": -9.7, "upper_mark_eV": -1.3}, "H 1s": {"electrons_per_atom": 0.7, "centre_eV": -5.98, "lower_mark_eV": -9.9, "upper_mark_eV": -3.5}, "O 2p": {"electrons_per_atom": 4.4, "centre_eV": -4.33, "lower_mark_eV": -8.4, "upper_mark_eV": -1.0}, "S 3p": {"electrons_per_atom": 2.7, "centre_eV": -5.38, "lower_mark_eV": -9.0, "upper_mark_eV": -1.1}, "Br 4p": {"electrons_per_atom": 5.0, "centre_eV": -2.87, "lower_mark_eV": -5.9, "upper_mark_eV": -1.4}, "F 2p": {"electrons_per_atom": 5.3, "centre_eV": -6.4, "lower_mark_eV": -9.6, "upper_mark_eV": -3.6}}, "shares_within_0.3_eV_of_the_valence_band_top_percent": {"C 2p": 86, "Br 4p": 4, "O 2p": 4, "S 3p": 2, "F 2p": 2, "the rest": 2}, "shares_within_0.3_eV_of_the_conduction_band_bottom_percent": {"C 2p": 86, "O 2p": 5, "S 3p": 2, "F 2p": 1, "H 1s": 1, "the rest": 5}, "shares_of_the_highest_filled_state_percent": {"C 2p": 86, "Br 4p": 5, "O 2p": 3, "S 3p": 2, "F 2p": 2, "the rest": 2}, "shares_of_the_lowest_empty_state_percent": {"C 2p": 87, "O 2p": 5, "F 2p": 2, "S 3p": 1, "H 1s": 1, "the rest": 4}}, "ground_state": {"method": "r²SCAN+rVV10", "program": "our DFT code", "energy_above_hull_meV_per_atom": 246, "magnetic_order": "none"}, "run_times": {"this_property": ["Our DFT code, r²SCAN+rVV10 single point with density of states (80 atoms, 36 k-points, 288-point k-mesh for the density of states): 8.1 min on 16 vCPUs (Intel Xeon)."]}}